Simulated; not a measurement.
{"formula": "Fe2NbBr8", "space_group": "C2/m", "property": "band gap", "method": {"name": "HSE06, without phonons or spin–orbit coupling", "program": "dft", "known_error": "In our tests on 44 magnetic insulators of 3d metals, HSE06 missed the measured gap, mostly an edge of absorption, by 0.7 eV on average, and was usually too wide."}, "notes": ["Whether the gap is direct is judged in the zone of the magnetic cell, which is twice as large as the crystal's primitive cell and folds its bands.", "HSE06 can hold up moments and open a false gap in a compound that is really a metal, as many with one d electron or a mixed valence are.", "An atomic sphere holds only a third to three quarters of a 4d or 5d ion's spin.", "The remaining notes are on the crystal's structure and ground state.", "r²SCAN+U+rVV10 can choose the wrong magnetic order, or give one to a crystal that really has none."], "caution": "The crystal's structure or ground state is in some doubt; see the notes after the results.", "structure": {"cell": {"a": 13.562, "b": 7.702, "c": 6.248, "beta": 89.96}, "sites": [["Fe", "4i", 0.1691, 0, 0.3858], ["Nb", "2a", 0, 0, 0], ["Br", "4i", 0.1639, 0, 0.7833], ["Br", "4i", 0.334, 0, 0.2837], ["Br", "8j", 0.0712, 0.2456, 0.2379]], "relaxed_in": "r²SCAN+U+rVV10 (U = 2.5 eV on Fe)", "starting_structure": "a calculated one from the Alexandria database"}, "values": {"band_gap_eV": 1.51, "gap_type": "indirect", "least_direct_gap_eV": 1.57, "sizes_of_the_largest_moments_within_atomic_spheres_μB": {"Fe": 3.51, "Nb": 0.77}}, "ground_state": {"method": "r²SCAN+U+rVV10", "program": "dft", "energy_above_hull_meV_per_atom": 126, "band_gap_eV": 0.59, "magnetic_order": "antiferromagnetic"}, "notes_on_the_results": {"notes": ["The remaining notes are on the crystal's structure and ground state.", "The crystal's relaxation moved far from the starting structure."]}, "run_times": {"this_property": ["HSE06 single point with band energies (22 atoms, 18 k-points, bands at 7 k-points, spin-polarised): 64 s on 32 vCPUs (Intel Xeon)."]}}